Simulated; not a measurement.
{"title": "Cl* + H* → HCl(g), at two bonded surface atoms (In–Cl and P–H) on InP(111)A-2×2", "sort": "recombinative desorption", "process": "epitaxy on InP from the vapour, or its doping, pretreatment or contamination", "equation": "Cl* + H* → HCl(g)", "surface": "InP(111)A-2×2: one In vacancy in each 2×2 unit. It is clean but for the reacting site. The site is two bonded surface atoms (In and P), of which the first bears Cl and the second H. In the equation, * marks a group on the surface.", "series": [{"series": "recombinative desorption, as the face changes (reaction: Cl* + H* → HCl(g); crystal: InP; cover of the other sites: none)", "what_changes": "the face", "here": "(111)A-2×2, at two bonded surface atoms (In–Cl and P–H)"}, {"series": "recombinative desorption, as the reaction changes (crystal: InP; face: (111)A-2×2; cover of the other sites: none; site: two bonded surface atoms)", "what_changes": "the reaction", "here": "Cl* + H* → HCl(g), at two bonded surface atoms (In–Cl and P–H)"}, {"series": "recombinative desorption, as the crystal changes (reaction: Cl* + H* → HCl(g); face: (111)A-2×2; cover of the other sites: none; site: two bonded surface atoms)", "what_changes": "the crystal", "here": "InP, at two bonded surface atoms (In–Cl and P–H)"}], "method": {"slab": "The slab has 8 atomic layers, and was built at the bulk's r²SCAN+rVV10 lattice constants. Its lowest two layers are held, as is the underside's ending of H on three dangling bonds in four. The top's reconstruction and cover were chosen, and weren't tested against others. For this record DFT relaxed all but the 33 held atoms of the slab's 104 (In₄₅P₄₈H₁₀Cl), in a periodic cell of 14.42 by 14.42 Å at 60° (1.80 nm²) that is 27.5 Å high.", "dft": "Plane-wave PAW DFT in our DFT code, with a cutoff of 510 eV (around which the plane waves fade out), a 2×2 mesh of k-points shifted from Γ by 0.5 and 0.5 of a step, Gaussian smearing of 0.02 eV and a dipole correction. Each gas is one molecule in a box, at the same cutoff. Structures were converged on r²SCAN+rVV10's own forces, to 0.03 eV/Å unless a doubt says otherwise, by our optimiser, in which a learned potential only chooses the next point. Each energy is then a single point with a search for lower electronic states, magnetic ones included. The values in HSE06-D3(BJ), rev-vdW-DF2, RPBE and ωB97M-V are such single points on r²SCAN+rVV10's structures, and not those methods' own minima or saddles. RPBE has no dispersion term, so can put a state that dispersion binds, as it does a large adsorbed molecule, far too high.", "search": "Paths were searched with the potential PET-MAD (PET-MAD-S 1.6, learned from r²SCAN without spin), with D3(BJ) added. From 1 choice of reacting atoms it relaxed 95 poses with the bonds half made, tried to climb from 1 of them to saddles, and drove the bonds from 10 other starts, and found 11 paths, repeats included. One of the lowest paths was then tried in DFT. Each saddle has a negative curvature in DFT, and was followed down on both sides. A lower path, or another reaction altogether, may exist.", "zero_point_terms": "They are harmonic, from the vibrations of 8 atoms at and around the reacting bonds, with all the others held. Each is for r²SCAN+rVV10's own states, and needn't suit a method whose value is between others.", "warnings": "The optimiser's points go through the program's interface for dynamics, which can warn of a trajectory's energy whenever the search jumps to an unrelated structure. A real change of electronic state at a given structure shows against its single point, and is then listed as a doubt."}, "known_errors": ["This sort of step missed our check against measurements. Against 6 measured barriers to the desorption of H₂ from Si, Ge and diamond, and of HCl and HBr from Ge, with zero-point terms added and the lowest of our mechanisms for each, r²SCAN+rVV10 was off by 0.33 eV on average (15% of their mean size), and too high in 4. On the same structures the error was 0.34 eV (15%) in HSE06-D3(BJ), 0.43 eV (19%) in rev-vdW-DF2, 0.49 eV (21%) in RPBE. Of 8 differences over 0.3 eV between those cases, r²SCAN+rVV10 had the right sign in 8, and was off by 0.63 eV (39%) on average. Most of the references rest on desorption peaks with an assumed prefactor, and are uncertain by about 15%. The largest misses, on diamond, are each for one mechanism. ", "In 94 random steps of this kind, a second search with two to four times the tries found a path more than 0.1 eV lower, or one with no barrier, in 6, where barriers averaged 1.0 eV. Six slower ones hadn't ended, and neither search can find a mechanism that wasn't among its routes.", "On our structures, mostly of non-metals, VASP's single points repeated 133 of r²SCAN+rVV10's barriers to 0.008 eV on average (1% of their mean size), and 159 reaction energies to 0.012 eV (1%). A finer k-mesh moved such values by under 0.01 eV on average (under 1%), and by 0.17 eV at most.", "Energies are electronic ones, extrapolated to no smearing, with no zero-point, thermal or entropy terms and no spin–orbit coupling. They hold for this slab and coverage, and the slab's size wasn't varied for this case."], "reacting_bonds": {"site_and_mechanism": "the two groups join and leave", "bonds_to_form": ["Cl104–H103"], "bonds_to_break": ["P13–H103"], "bonds_free_to_break_or_stay": ["In4–Cl104"]}, "outcome": "One saddle was found on the path. The path's largest rise is from the surface before the step to the products apart.", "values": [{"quantity": "barrier", "definition": "The energy of the saddle less that of the surface before the step.", "eV": {"r²SCAN+rVV10": 1.19, "HSE06-D3(BJ)": 1.26, "rev-vdW-DF2": 1.06, "RPBE": 1.16, "ωB97M-V": 1.46}, "agreement": "The slab's 4 methods with dispersion span 0.40 eV, or 34% of r²SCAN+rVV10's value.", "zero_point_term_to_add_eV": {"r²SCAN+rVV10": -0.11}}, {"quantity": "reverse barrier", "definition": "The energy of the saddle less that of the path's end.", "eV": {"r²SCAN+rVV10": 0.1, "HSE06-D3(BJ)": 0.18, "rev-vdW-DF2": 0.14, "RPBE": 0.19, "ωB97M-V": 0.33}, "agreement": "The slab's 4 methods with dispersion span 0.23 eV.", "zero_point_term_to_add_eV": {"r²SCAN+rVV10": -0.07}}, {"quantity": "largest rise", "definition": "Each method's own largest rise from one state to a later one, between the reactants and the products, among the states that it calculated. In r²SCAN+rVV10 it's from the surface before the step to the products apart.", "eV": {"r²SCAN+rVV10": 1.46, "HSE06-D3(BJ)": 1.48, "rev-vdW-DF2": 1.23, "RPBE": 1.16, "ωB97M-V": 1.47}, "agreement": "The slab's 4 methods with dispersion span 0.25 eV, or 17% of r²SCAN+rVV10's value.", "zero_point_term_to_add_eV": {"r²SCAN+rVV10": -0.06}}, {"quantity": "reaction energy", "definition": "The energy of the products apart less that of the surface before the step. It's negative where the step releases energy. The surface after is the lowest of 2 relaxed forms.", "eV": {"r²SCAN+rVV10": 1.46, "HSE06-D3(BJ)": 1.48, "rev-vdW-DF2": 1.23, "RPBE": 1.03, "ωB97M-V": 1.47}, "agreement": "The slab's 4 methods with dispersion agree on the sign, and span 0.25 eV, or 17% of r²SCAN+rVV10's value. RPBE, without dispersion, has the same sign as r²SCAN+rVV10.", "zero_point_term_to_add_eV": {"r²SCAN+rVV10": -0.06}}, {"quantity": "reaction energy before anything leaves", "definition": "The energy of the path's end less that of the surface before the step.", "eV": {"r²SCAN+rVV10": 1.09, "HSE06-D3(BJ)": 1.08, "rev-vdW-DF2": 0.92, "RPBE": 0.97, "ωB97M-V": 1.13}, "agreement": "The slab's 4 methods with dispersion agree on the sign, and span 0.21 eV, or 19% of r²SCAN+rVV10's value. RPBE, without dispersion, has the same sign as r²SCAN+rVV10.", "zero_point_term_to_add_eV": {"r²SCAN+rVV10": -0.03}}, {"quantity": "desorption energy of what leaves", "definition": "The energy of the products apart less that of the path's end. It includes the surface's relaxation afterwards, and no barrier to it was searched for.", "eV": {"r²SCAN+rVV10": 0.37, "HSE06-D3(BJ)": 0.4, "rev-vdW-DF2": 0.32, "RPBE": 0.06, "ωB97M-V": 0.34}, "agreement": "The slab's 4 methods with dispersion agree on the sign, and span 0.08 eV, or 22% of r²SCAN+rVV10's value. RPBE, without dispersion, has the same sign as r²SCAN+rVV10.", "zero_point_term_to_add_eV": {"r²SCAN+rVV10": -0.03}}], "rate_constants": {"about": "log₁₀ of rates in s⁻¹ over one saddle at one site, by harmonic transition-state theory. Each takes its method's energies, and r²SCAN+rVV10's quantum vibrations of the atoms that the zero-point terms cover, with those under 50 cm⁻¹ raised to that. The spread is that of the methods with dispersion. It isn't the whole error, since tunnelling, other paths, anharmonic motion and the other atoms' entropy are left out. None is given where a barrier is too low for the theory, or from a molecule that the method binds by under 3kT. They haven't been checked against measurements, and aren't rates of growth or etching.", "tables": [{"of": "From the surface before the step over the saddle. The products lie above this saddle, so the whole step can be far slower.", "rates": [{"celsius": 400, "log10_per_second": {"r²SCAN+rVV10": 4.6, "HSE06-D3(BJ)": 4.1, "rev-vdW-DF2": 5.6, "RPBE": 4.8, "ωB97M-V": 2.6}, "spread_in_decades": 3.0}, {"celsius": 550, "log10_per_second": {"r²SCAN+rVV10": 6.1, "HSE06-D3(BJ)": 5.7, "rev-vdW-DF2": 7.0, "RPBE": 6.3, "ωB97M-V": 4.5}, "spread_in_decades": 2.5}, {"celsius": 700, "log10_per_second": {"r²SCAN+rVV10": 7.2, "HSE06-D3(BJ)": 6.9, "rev-vdW-DF2": 7.9, "RPBE": 7.4, "ωB97M-V": 5.8}, "spread_in_decades": 2.1}]}, {"of": "Backwards from the path's end over the saddle. The molecule can desorb instead, so this doesn't rank gases by how readily they react.", "rates": [{"celsius": 400, "log10_per_second": {"r²SCAN+rVV10": null, "HSE06-D3(BJ)": 11.2, "rev-vdW-DF2": 11.5, "RPBE": null, "ωB97M-V": 10.0}}, {"celsius": 550, "log10_per_second": {"r²SCAN+rVV10": null, "HSE06-D3(BJ)": 11.3, "rev-vdW-DF2": 11.6, "RPBE": null, "ωB97M-V": 10.4}}, {"celsius": 700, "log10_per_second": {"r²SCAN+rVV10": null, "HSE06-D3(BJ)": 11.4, "rev-vdW-DF2": 11.7, "RPBE": null, "ωB97M-V": 10.7}}]}]}, "states": {"about": "All of these are r²SCAN+rVV10's, unless a key names another method. An atom's number is its place in the cell, and a bonded neighbour is any atom within about 1.3 times the sum of the covalent radii, which at a saddle can be a mere contact. Energies count from the surface before the step, with any arriving gas far away. An imaginary wavenumber is from DFT's curvature along a direction that the optimiser's model gave, so its size is a lower limit. Stiff vibrations are the harmonic ones above 1300 cm⁻¹, of the atoms around the reacting bonds alone. A slab's gap and edges are those of the whole thin slab at its k-points, surface states and underside included, so they aren't the material's own. Those points omit Γ, so they can overstate even the slab's gap, and serve only to compare states. Where a molecule has no bound empty level, its LUMO is a state of its box. The dipole is the whole cell's, and is positive where its positive end is on top.", "in_order": [{"state": "the surface before the step", "is": "a minimum", "energy_eV": 0.0, "lengths_Å": {"Cl104–H103": 4.11, "P13–H103": 1.42, "In4–Cl104": 2.39}, "stiff_vibrations_per_cm": [2375], "bonded_neighbours_Å": {"In4": "Cl104 2.39, P17 2.53, P14 2.58, P13 2.60", "P13": "H103 1.42, In3 2.51, In25 2.57, In4 2.60", "H103": "P13 1.42", "Cl104": "In4 2.39"}, "bader_charges_e": {"In4": 1.13, "P13": -0.16, "H103": -0.45, "Cl104": -0.66}, "gap_eV": {"r²SCAN+rVV10": 1.51, "HSE06-D3(BJ)": 1.9}, "band_edges_from_the_vacuum_eV": {"r²SCAN+rVV10": {"highest_filled": -5.08, "lowest_empty": -3.58}, "HSE06-D3(BJ)": {"highest_filled": -5.28, "lowest_empty": -3.39}}, "dipole_e_Å": -0.42}, {"state": "the path's start", "is": "a minimum", "energy_eV": 0.0, "lengths_Å": {"Cl104–H103": 4.1, "P13–H103": 1.42, "In4–Cl104": 2.39}}, {"state": "the saddle", "is": "a saddle", "energy_eV": 1.19, "lengths_Å": {"Cl104–H103": 1.55, "P13–H103": 1.74, "In4–Cl104": 2.77}, "angles_deg": {"P13–H103–Cl104": 149, "In4–Cl104–H103": 65}, "imaginary_wavenumber_per_cm": 450, "bonded_neighbours_Å": {"In4": "P17 2.51, P13 2.54, P14 2.59, Cl104 2.77", "P13": "H103 1.74, In3 2.50, In4 2.54, In25 2.58", "H103": "Cl104 1.55, P13 1.74", "Cl104": "H103 1.55, In4 2.77"}, "bader_charges_e": {"In4": 0.96, "P13": -0.79, "H103": 0.26, "Cl104": -0.53}, "gap_eV": {"r²SCAN+rVV10": 1.52, "HSE06-D3(BJ)": 1.91}, "dipole_e_Å": -0.14}, {"state": "the path's end", "is": "a minimum", "energy_eV": 1.09, "lengths_Å": {"Cl104–H103": 1.31, "P13–H103": 2.34, "In4–Cl104": 3.68}, "stiff_vibrations_per_cm": [2463], "bonded_neighbours_Å": {"In4": "P17 2.50, P13 2.51, P14 2.58", "P13": "In3 2.50, In4 2.51, In25 2.59", "H103": "Cl104 1.31", "Cl104": "H103 1.31"}, "bader_charges_e": {"In4": 0.85, "P13": -0.8, "H103": 0.32, "Cl104": -0.4}, "gap_eV": {"r²SCAN+rVV10": 1.5, "HSE06-D3(BJ)": 1.89}, "dipole_e_Å": -0.05}, {"state": "the surface after the step", "is": "a minimum", "bonded_neighbours_Å": {"In4": "P13 2.50, P17 2.50, P14 2.59", "P13": "In4 2.50, In3 2.50, In25 2.60"}, "bader_charges_e": {"In4": 0.82, "P13": -0.75}, "gap_eV": {"r²SCAN+rVV10": 1.49, "HSE06-D3(BJ)": 1.88}, "band_edges_from_the_vacuum_eV": {"r²SCAN+rVV10": {"highest_filled": -4.51, "lowest_empty": -3.01}, "HSE06-D3(BJ)": {"highest_filled": -4.69, "lowest_empty": -2.81}}, "dipole_e_Å": 0.15}, {"state": "the leaving gas", "is": "a molecule of HCl", "lengths_Å": {"Cl104–H103": 1.28}, "stiff_vibrations_per_cm": [2968], "bonded_neighbours_Å": {"H103": "Cl104 1.28", "Cl104": "H103 1.28"}, "bader_charges_e": {"H103": 0.29, "Cl104": -0.29}, "homo_lumo_gap_eV": {"r²SCAN+rVV10": 7.77, "HSE06-D3(BJ)": 8.29}}]}, "structures": {"about": "Positions in Å of the reacting groups and the atoms that hold them, with the vacuum along +z. The slab is periodic in its plane, so two bonded atoms may be printed a cell apart. The minima and saddles are r²SCAN+rVV10's.", "the path's start": "In3 13.35 2.20 17.84; In4 9.62 4.35 18.37; P13 10.85 2.21 17.55; P14 7.17 4.17 17.60; P17 10.67 6.55 17.73; In25 10.79 2.06 14.99; H103 10.34 1.00 18.08; Cl104 9.59 4.02 20.74", "the saddle": "In3 13.22 2.25 17.81; In4 9.76 4.23 17.96; P13 10.75 1.92 17.59; P14 7.20 4.19 17.58; P17 10.68 6.55 17.76; In25 10.77 2.02 15.02; H103 10.05 2.01 19.19; Cl104 9.54 2.87 20.37", "the path's end": "In3 13.15 2.23 17.80; In4 9.78 4.19 17.82; P13 10.68 1.86 17.69; P14 7.21 4.17 17.59; P17 10.67 6.52 17.73; In25 10.78 2.04 15.11; H103 9.37 1.65 19.62; Cl104 8.77 2.12 20.69"}, "run_times": ["relaxations with the learned potential PET-MAD and D3(BJ) (104 atoms): 26 s on 8 vCPUs (Intel Xeon).", "search for the step's paths with the learned potential PET-MAD and D3(BJ) (104 atoms): 541 s on 16 vCPUs (AMD EPYC).", "r²SCAN+rVV10 relaxation in our DFT code, with the learned potential PET-MAD choosing the steps, 3 runs (102 to 104 atoms): 116 to 282 s each on 16 vCPUs (Intel Xeon).", "r²SCAN+rVV10 single point in our DFT code, with a search for lower electronic states, 7 runs (102 to 104 atoms): 176 to 522 s each on 16 vCPUs (AMD EPYC, AMD EPYC 9755, Intel Xeon).", "r²SCAN+rVV10 search for saddles and their ends in our DFT code, with the learned potential PET-MAD choosing the steps (104 atoms): 678 s on 16 vCPUs (AMD EPYC).", "r²SCAN+rVV10 relaxation of a molecule in our DFT code, with the learned potential PET-MAD choosing the steps (2 atoms): 18 s on 8 vCPUs (Intel Xeon).", "r²SCAN+rVV10 single point of a molecule in our DFT code, with a search for lower electronic states (2 atoms): 15 s on 8 vCPUs (AMD EPYC 9755).", "rev-vdW-DF2 single point of a molecule in our DFT code, with a search for lower electronic states (2 atoms): 11 s on 8 vCPUs (AMD EPYC 9755).", "RPBE single point of a molecule in our DFT code, with a search for lower electronic states (2 atoms): 5 s on 8 vCPUs (AMD EPYC 9755).", "HSE06-D3(BJ) single point of a molecule in our DFT code, with a search for lower electronic states (2 atoms): 10 s on 8 vCPUs (AMD EPYC 9755).", "ωB97M-V single point of a molecule in our DFT code, with a search for lower electronic states (2 atoms): 37 s on 8 vCPUs (AMD EPYC 9755).", "rev-vdW-DF2 single point in our DFT code, with a search for lower electronic states (104 atoms): 105 s on 16 vCPUs (AMD EPYC).", "RPBE single point in our DFT code, with a search for lower electronic states (104 atoms): 91 s on 16 vCPUs (AMD EPYC).", "HSE06-D3(BJ) single point in our DFT code, with a search for lower electronic states (104 atoms): 1,112 s on 16 vCPUs (AMD EPYC).", "a run of our DFT code that needed more memory, 2 runs (102 to 104 atoms): 1,094 to 3,573 s each on 16 vCPUs (AMD EPYC, Intel Xeon).", "ωB97M-V single point in our DFT code, with a search for lower electronic states (104 atoms): 96 s on one H100.", "rev-vdW-DF2 single points on 3 structures in our DFT code, with a search for lower electronic states (104 atoms): 518 s on 16 vCPUs (Intel Xeon).", "RPBE single points on 3 structures in our DFT code, with a search for lower electronic states (104 atoms): 426 s on 16 vCPUs (AMD EPYC).", "HSE06-D3(BJ) single points on 3 structures in our DFT code, with a search for lower electronic states (104 atoms): 6,104 s on 16 vCPUs (Intel Xeon).", "ωB97M-V single points on 3 structures in our DFT code, with a search for lower electronic states (104 atoms): 278 s on one H100.", "r²SCAN+rVV10 force constants by finite differences in our DFT code, 4 runs (102 to 104 atoms): 845 to 1,776 s each on 16 vCPUs (AMD EPYC, AMD EPYC 9755, Intel Xeon).", "r²SCAN+rVV10 force constants by finite differences in our DFT code (2 atoms): 30 s on 8 vCPUs (AMD EPYC 9755)."]}